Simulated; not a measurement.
{"formula": "MoFeAs", "space_group": "Pnma", "property": "magnetic ordering temperature, exchange couplings and magnons", "method": {"name": "r²SCAN linear response, with a classical Monte Carlo", "program": "The DFT code and UppASD 6.0.2"}, "notes": ["The spins are turned slightly, with all the electrons free to relax, and the energy is mapped on E = −Σ J e·e over pairs of unit vectors, so a positive J favours parallel spins.", "The response is on a k-mesh of 512 points, with 132 empty bands and a smearing of 0.1 eV.", "The Curie–Weiss temperature is much rougher than an ordering temperature, and can have the wrong sign where couplings compete.", "A coupling's neighbours are the number of such pairs that an atom of its first site has, on average.", "The remaining notes are on the crystal's structure and ground state.", "r²SCAN puts the magnetic metals Cr, Fe and Co too low in energy beside many of their compounds, so one that has been made can seem unstable, most of all where that element is among its competing phases.", "r²SCAN can give a metal moments that are too large, or that the real one lacks, and can choose the wrong order."], "caution": "Some of these results are doubtful; see the notes after them.", "structure": {"cell": {"a": 6.019, "b": 3.913, "c": 6.92}, "sites": [["Mo", "4c", 0.0158, 0.25, 0.1864], ["Fe", "4c", 0.1399, 0.25, 0.5617], ["As", "4c", 0.2606, 0.25, 0.8847]], "relaxed_in": "r²SCAN", "starting_structure": "a calculated one from the Alexandria database"}, "values": {"neel_temperature_K": 364, "mean_field_temperature_K": 555, "curie_weiss_temperature_K": -747, "model_keeps_the_order": true, "magnon_bandwidth_meV": 185, "fastest_magnon_speed_km_per_s": 72, "slowest_magnon_speed_km_per_s": 31, "mean_spins_with_what_they_induce_μB": {"Fe": 1.78}, "chief_couplings": [{"pair": "Fe–Fe", "distance_Å": 2.72, "neighbours": 2, "spins": "opposed", "J_meV": -46.2}, {"pair": "Fe–Fe", "distance_Å": 3.91, "neighbours": 2, "spins": "parallel", "J_meV": -3.4}, {"pair": "Fe–Fe", "distance_Å": 3.98, "neighbours": 2, "spins": "opposed", "J_meV": -9.3}, {"pair": "Fe–Fe", "distance_Å": 4.19, "neighbours": 4, "spins": "parallel", "J_meV": 1.4}, {"pair": "Fe–Fe", "distance_Å": 5.26, "neighbours": 2, "spins": "opposed", "J_meV": -7.1}, {"pair": "Fe–Fe", "distance_Å": 5.58, "neighbours": 4, "spins": "opposed", "J_meV": -7.1}, {"pair": "Fe–Fe", "distance_Å": 6.17, "neighbours": 2, "spins": "opposed", "J_meV": -3.1}, {"pair": "Fe–Fe", "distance_Å": 7.18, "neighbours": 4, "spins": "parallel", "J_meV": -4.6}]}, "ground_state": {"method": "r²SCAN", "program": "dft", "energy_above_hull_meV_per_atom": 197, "magnetic_order": "antiferromagnetic"}, "notes_on_the_results": {"notes": ["With all its spins parallel, the crystal lies 55 meV per spin above this order in r²SCAN, which is far less than in the model. So its spins don't follow the model, and none of these values can be relied on.", "In this calculation it is a metal. The moment on Mo (0.59 μB) counts as induced, and not as a spin.", "All of one atom's couplings add up to: Fe +144 meV. In such a sum each counts as positive where it favours this order. The model fades them out between 7 and 14 Å, and each sum is of the faded ones, though the chief couplings are given whole. In the model, parallel spins lie 168 meV per spin above this order, with the structure held.", "In the model this order is stable against every small turn, so no spiral, canting or other order lies lower.", "The magnons are from linear spin-wave theory without anisotropy. The higher magnons would be broadened by the electrons' spin flips."]}, "run_times": {"this_property": ["r²SCAN single point (12 atoms, 90 k-points, spin-polarised, light settings): 12 s on 4 vCPUs (AMD EPYC).", "r²SCAN single point with exchange couplings (12 atoms, 512 k-points, spin-polarised): 1.8 h on 16 vCPUs (Intel Xeon).", "UppASD, classical Heisenberg Monte Carlo temperature scan with the model's ground state and spin waves (4 spins and 548 couplings per cell, supercells of some thousands of spins): 47 s on 16 vCPUs (AMD EPYC).", "Together these used 29 vCPU-hours."]}}